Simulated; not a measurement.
{"formula": "Ag3NpI2Br6", "space_group": "C2/m", "property": "band gap", "method": {"name": "HSE06, without phonons or spin–orbit coupling", "program": "dft", "known_error": "In our tests HSE06 left no gap in two magnets that are measured to have one of about 1 eV or more."}, "notes": ["The calculation keeps the crystal's symmetry, so it could miss a gap that needs orbitals or charges to order, or atoms to pair.", "The remaining notes are on the crystal's structure and ground state.", "A partly filled 5f shell has several states in r²SCAN, and a calculation can end in one that is up to 0.1 eV per atom above the lowest, with another gap and another ranking of the magnetic orders.", "The ground state's moments on neptunium are the spins alone, without the orbital moments that spin–orbit coupling brings. The real moments on neptunium, and their order, may be quite different, or they may vanish.", "Without a U, r²SCAN+rVV10 can turn an insulating oxide or halide with moments into a metal.", "r²SCAN+rVV10 can give a metal moments that are too large, or that the real one lacks, and can choose the wrong order."], "caution": "The crystal's structure or ground state is in some doubt; see the notes after the results.", "structure": {"cell": {"a": 14.08, "b": 8.085, "c": 6.449, "beta": 93.25}, "sites": [["Ag", "2a", 0, 0, 0], ["Ag", "4f", 0.25, 0.25, 0.5], ["Np", "2d", 0, 0.5, 0.5], ["I", "4i", 0.1736, 0, 0.2345], ["Br", "4i", 0.3481, 0, 0.7553], ["Br", "8j", 0.084, 0.2529, 0.7471]], "relaxed_in": "r²SCAN+rVV10", "starting_structure": "a calculated one from the Alexandria database"}, "values": {"band_gap_eV": 0.0}, "ground_state": {"method": "r²SCAN+rVV10", "program": "dft", "energy_above_hull_meV_per_atom": 26, "band_gap_eV": 0.0, "band_gap_with_spin_orbit_eV": 0.0, "magnetic_order": "antiferromagnetic", "kind_of_order_is_decided_in_this_method": false}, "notes_on_the_results": {"notes": ["The remaining notes are on the crystal's structure and ground state.", "The magnetic order is undecided, since the orders that were compared may have ended in different structures or states.", "The ground state's Fermi level lies about 0.2 eV below a gap of about 0.6 eV, with 2 holes between them for every 24 atoms. r²SCAN puts the filled 5f levels of neptunium too high and the empty ones too low, which can close a gap."]}, "run_times": {"this_property": ["HSE06 single point with band energies, 2 runs (24 atoms, 18 k-points, bands at 11 k-points, spin-polarised): 21 to 24 min each on 32 vCPUs (Intel Xeon).", "PBEsol+U single point, with its SCF unconverged (24 atoms, 4 k-points, spin-polarised): 3.8 min on 4 vCPUs (Intel Xeon).", "PBEsol+U single point, 3 runs (24 atoms, 4 k-points, spin-polarised): 61 s to 4.1 min each on 4 vCPUs (Intel Xeon), summing to 7.3 min.", "PBEsol+U search for the lowest filling of the orbitals (24 atoms, 4 k-points, spin-polarised, light settings): 11 min on 4 vCPUs (Intel Xeon).", "Together these used 25 vCPU-hours."]}}